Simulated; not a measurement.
{"formula": "Pd2Au3Bi2", "space_group": "P-1", "property": "Mössbauer parameters", "of": {"nucleus": "197Au"}, "method": {"name": "r²SCAN", "program": "dft", "known_error": "Those of linear gold(I) were 11 to 38% too small, and those of square-planar gold(III) up to 1.9 mm/s off, most of all where the measured one is near zero."}, "notes": ["Spin–orbit coupling is left out, which can move the gradients at and beside Au and Bi. In our tests it moved some heavy elements' by next to nothing, and Bi's in Bi₂Se₃ by over half."], "values": {"sites": {"Au1": {"isomer_shift_mm_per_s": null, "quadrupole_splitting_mm_per_s": 2.25, "Vzz_1e21_V_per_m2": 20.8, "asymmetry": 0.35, "Vzz_axis": "at 84° to its shortest bond (to Au)"}, "Au2": {"isomer_shift_mm_per_s": null, "quadrupole_splitting_mm_per_s": 1.92, "Vzz_1e21_V_per_m2": 17.7, "asymmetry": 0.39, "Vzz_axis": "at 75° to its shortest bond (to Au)"}}}, "structure": {"cell": {"a": 4.356, "b": 5.384, "c": 6.703, "alpha": 104.34, "beta": 94.1, "gamma": 107.74}, "sites": [["Pd", "2i", 0.1554, 0.2501, 0.4446], ["Au", "1a", 0, 0, 0], ["Au", "2i", 0.357, 0.6892, 0.8172], ["Bi", "2i", 0.3028, 0.7249, 0.2791]], "relaxed_in": "r²SCAN", "starting_structure": "a calculated one from the Alexandria database"}, "ground_state": {"method": "r²SCAN", "program": "dft", "energy_above_hull_meV_per_atom": 87, "magnetic_order": "none"}, "notes_on_the_results": {"notes": ["The parameters are for atoms at rest. Velocities are for the γ ray of 77.3 keV. The splitting has the sign of eQVzz, for the ground level's tabulated quadrupole moment Q of +547 mb (Stone, IAEA, INDC(NDS)-0833, 2021). A site's number counts its element's sites in the structure's order.", "At Au1 the isomer shift comes out as +1.44 mm/s.", "At Au2 the isomer shift comes out as +1.64 mm/s.", "By Löwdin's projections in the DFT code, Au1's d orbitals hold 9.75 electrons, and dxy + dx²−y² − (dxz + dyz)/2 − dz² is −0.04, with z along the axis of Vzz; Au2's d orbitals hold 9.72 electrons, and dxy + dx²−y² − (dxz + dyz)/2 − dz² is −0.02, with z along the axis of Vzz. These counts move charge from anions to cations, so they compare only between sites with like neighbours, and to about 0.03 electron. A positive imbalance makes Vzz more positive, but uneven p orbitals, which aren't counted, often outweigh it.", "The isomer shift is against a source in Pt, from the density at the nucleus by a straight line that is fitted to the measured shifts of 12 sites. It misses those by nearly a fifth of their range, so the shift isn't given as a value."]}, "run_times": {"this_property": ["r²SCAN single point with electric field gradients (7 atoms, 2,926 k-points): 98 s on 16 vCPUs (Intel Xeon).", "r²SCAN single point with electric field gradients on a coarser k-mesh as a check (7 atoms, 1,360 k-points): 66 s on 16 vCPUs (Intel Xeon).", "r²SCAN single point (7 atoms, 624 k-points): 37 s on 16 vCPUs (Intel Xeon).", "Together these used 54 vCPU-minutes."]}}